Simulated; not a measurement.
{"film": "amorphous GeO₂", "guest": "Rb", "charge": "+1", "method": "Plane-wave PAW DFT in our DFT code, at Γ, in fixed periodic cells with one added atom of the guest. Many starts were proposed by a learned potential, and r²SCAN found every structure here, with a cutoff of 330 eV, coarse grids and a held total spin. Energies are single points at those structures, with a free spin and the program's search for lower electronic states, in r²SCAN, r²SCAN+rVV10 and PBEsol at 570 eV, and in HSE06 and DD-PBE0 at 510 eV. (The cutoffs are smooth, and the program's warnings quote their upper ends, 10% higher.) Another method may prefer another site, spin or path than r²SCAN's. DD-PBE0 is PBE0 with 1/ε∞ of exact exchange, here 0.4. A full shell with a wide gap was tested for a magnetic state only in r²SCAN. There is no spin–orbit coupling, and no thermal or zero-point term. A cell's highest filled and lowest empty Kohn–Sham levels are given where they lie at the guest, shifted for its images, which can put them outside the gap.", "cells": "The film is modelled by 6 periodic cells, with no surface, which were chosen from 11 for a low energy and a wide gap. First the learned potential PET-MAD-S 1.6 quenched them from the melt at a median rate of about 60 K/ps, with springs to keep hot anions from pairing. r²SCAN, in an earlier build of our DFT code, then aged each by keeping whichever of over 100 local disturbances lowered it, and r²SCAN+rVV10 relaxed it to zero stress. This record uses 2 of them.", "check_against_measurements": "This film and charge haven't been checked. In the method's main check, which it missed, singly charged ions' barriers in SiO₂ and As₂Se₃ were about a quarter too low. Six looser comparisons were from 56% too low to 31% too high, and four disputed or doubtful measurements were missed by factors of 2 to 9.", "known_errors": "Cells' barriers scatter by a median 21% of their mean. A missed chain leaves a barrier too high, and a missed site too low. Searched twice as hard from another seed, 11 barriers under 2.8 eV moved by a mean of 7% (37% at worst). Higher ones are usually too high: 11 moved by a mean of 12% (39% at worst), mostly downwards. The RPA, at r²SCAN's structures, differed from 113 full shells' barriers by a mean of 4%, and VASP's r²SCAN from 14 barriers by 1%. In cells four times as large, 9 barriers at charge +1 moved by a mean of 1.4%, and 3 other saddles weren't found again. Real films have rarer and deeper traps, and other defects, than a few small cells do.", "film_alone": {"atoms_in_a_cell": {"Ge": 36, "O": 72}, "density_g_per_cm3": 3.45, "r²SCAN_permittivity_at_Γ_as_a_median_of_three_cells": {"static": 5.12, "optical": 2.5}, "gap_at_Γ_eV": {"r²SCAN": 4.08, "r²SCAN+rVV10": 4.04, "PBEsol": 3.39, "HSE06": 5.33, "DD-PBE0": 7.73}}, "definitions": "A cell's barrier is the highest top on the lowest chain of hops found that takes the guest from its lowest site to a site at least 10 Å away, and counts from the lowest site. The search, in r²SCAN, pulled the guest from the low sites in many directions, ran elastic bands between some of them, converged the saddles that mattered, and relaxed to both sides of each. The other methods were run only at the first site and r²SCAN's one or two highest tops, so they can miss their own highest. It's that atom's own barrier, with no field and no other defect. The charge is the whole cell's, and the barrier has no correction for its images. The film's strain energy is that of its atoms as they stand, with the guest taken away, over the untouched film. Its lasting change compares the last site with the first, each emptied and relaxed. Two of the film's atoms count as bonded up to 0.33 Å over their covalent radii's sum, unless both are Si, Ge, B or P and they share two or more N, O or C neighbours. A bond is listed as broken or made only if their distance also changes by over 0.5 Å, and a metal's contacts with metals, Si or Ge aren't listed.", "this_charge's_mean_energy_over_the_stablest_at_mid-gap_eV": {"r²SCAN": 0.0, "HSE06": 0.0}, "mean_barrier_eV": {"r²SCAN": 0.92, "r²SCAN+rVV10": 0.87, "PBEsol": 0.76, "HSE06": 0.99, "DD-PBE0": 0.96}, "methods_spread_percent_of_r²SCAN's": 25, "methods_agree_on_the_cells'_order": true, "rates": {"about": "log₁₀ of the rate a second of such a move, from each method's mean barrier, with an assumed prefactor of 10¹³ a second, no field, and the film and the charge unchanged. An error of 0.2 eV is 1.5 powers of ten at 400 °C.", "100 °C": {"r²SCAN": 0.6, "r²SCAN+rVV10": 1.2, "PBEsol": 2.7, "HSE06": -0.4, "DD-PBE0": 0.0, "r²SCAN's_slowest_and_fastest_cells": [-0.6, 1.9]}, "400 °C": {"r²SCAN": 6.1, "r²SCAN+rVV10": 6.5, "PBEsol": 7.3, "HSE06": 5.6, "DD-PBE0": 5.8, "r²SCAN's_slowest_and_fastest_cells": [5.4, 6.8]}}, "by_cell": {"cell 1": {"search": "87 pulls and 0 bands met 13 sites and 3 converged saddles, in 1,966 force calls, until nothing was left to try.", "barrier_eV": {"r²SCAN": 0.82, "r²SCAN+rVV10": 0.8, "PBEsol": 0.67, "HSE06": 0.87, "DD-PBE0": 0.86}, "r²SCAN": {"lowest_site": {"film's_bonds_changed": "none", "neighbours_Å": "O 2.97, O 3.04, O 3.13, O 3.17, O 3.18, O 3.25, O 3.29", "guest's_Bader_charge_e": 0.92, "cell's_moment_μB": 0, "film's_strain_energy_eV": 0.21, "atoms_within_3.6_Å_of_the_guest_xyz": "O -1.91 -0.57 -2.21; O 1.54 2.35 1.15; O 0.36 -0.70 3.03; O 3.06 -0.78 -0.27; O -2.96 -0.77 0.87; O -1.10 2.54 1.70; O -1.97 2.10 -1.59; O -1.68 -3.05 -0.28"}, "highest_top": {"distance_from_the_lowest_site_Å": 6.1, "film's_bonds_changed_since_then": "none", "neighbours_Å": "O 2.67, O 2.71, O 2.88, O 2.88, O 2.90, O 3.04", "guest's_Bader_charge_e": 0.9, "cell's_moment_μB": 0, "film's_strain_energy_eV": 0.67, "atoms_within_3.6_Å_of_the_guest_xyz": "O -0.32 2.27 -1.37; O 2.15 -0.53 1.56; O -2.68 -1.02 0.15; O 2.70 -0.01 -1.02; O -0.52 -2.84 0.35; O -2.14 0.26 -2.15; Ge -2.21 -2.58 0.83; Ge -1.68 1.91 -2.42; O 2.05 -2.80 -0.58; Ge 3.53 -0.44 0.49"}, "hops": [{"top_eV": 0.72, "top_is": "a site with next to no barrier beside it", "neighbours_at_the_top_Å": "O 2.70, O 2.83, O 2.84, O 2.85, O 2.97, O 3.03, O 3.16, O 3.38", "next_site_eV": 0.55, "neighbours_there_Å": "O 2.76, O 2.79, O 2.98, O 3.05, O 3.11, O 3.16, O 3.37", "guest_moves_Å": 5.5, "film's_largest_move_Å": 0.3, "lesser_sites_passed": 1}, {"top_eV": 0.82, "neighbours_at_the_top_Å": "O 2.67, O 2.71, O 2.88, O 2.88, O 2.90, O 3.04", "next_site_eV": 0.14, "neighbours_there_Å": "O 2.94, O 2.99, O 3.07, O 3.14", "guest_moves_Å": 6.8, "film's_largest_move_Å": 0.4, "lesser_sites_passed": 1}, {"top_eV": 0.32, "neighbours_at_the_top_Å": "O 2.99, O 3.03, O 3.37", "next_site_eV": 0.27, "neighbours_there_Å": "O 3.02, O 3.19, O 3.24, O 3.26, O 3.28", "guest_moves_Å": 2.9, "film's_largest_move_Å": 0.2}], "film's_bonds_changed_at_the_end": "none", "lasting_change_in_the_film_eV": 0.0}}, "cell 2": {"search": "191 pulls and 1 bands met 14 sites and 6 converged saddles, in 4,957 force calls, of which the last 3,616 gained little or nothing.", "barrier_eV": {"r²SCAN": 1.01, "r²SCAN+rVV10": 0.95, "PBEsol": 0.85, "HSE06": 1.12, "DD-PBE0": 1.07}, "r²SCAN": {"lowest_site": {"film's_bonds_changed": "none", "neighbours_Å": "O 2.92, O 3.01, O 3.02, O 3.12", "guest's_Bader_charge_e": 0.94, "cell's_moment_μB": 0, "film's_strain_energy_eV": 0.21, "atoms_within_3.6_Å_of_the_guest_xyz": "O -1.09 1.83 2.00; O 1.19 -2.15 -1.75; O 1.94 1.58 -1.70; O -0.07 -0.44 3.09"}, "highest_top": {"distance_from_the_lowest_site_Å": 5.0, "film's_bonds_changed_since_then": "none", "neighbours_Å": "O 2.69, O 2.75, O 2.78, O 2.80, O 2.81, O 3.07, O 3.44", "guest's_Bader_charge_e": 0.89, "cell's_moment_μB": 0, "film's_strain_energy_eV": 0.67, "atoms_within_3.6_Å_of_the_guest_xyz": "O -2.15 -0.99 -1.27; O 1.88 1.14 -1.66; O 2.34 0.43 1.42; O -1.51 -2.01 1.24; O 0.94 2.62 0.42; O 0.54 -1.12 2.80; Ge -2.21 -2.44 -0.30; Ge 1.44 2.84 -1.25; O -2.15 1.62 -2.14; Ge 2.16 2.15 1.62; Ge 2.27 -0.87 2.60"}, "hops": [{"top_eV": 1.01, "neighbours_at_the_top_Å": "O 2.69, O 2.75, O 2.78, O 2.80, O 2.81, O 3.07, O 3.44", "next_site_eV": 0.02, "neighbours_there_Å": "O 3.08, O 3.16, O 3.32, O 3.38, O 3.45", "guest_moves_Å": 10.4, "film's_largest_move_Å": 0.3, "lesser_sites_passed": 3}], "film's_bonds_changed_at_the_end": "none", "lasting_change_in_the_film_eV": 0.0}}}, "doubts": ["Some of these results are doubtful; see the notes after them."], "notes_on_the_results": {"doubts": ["In cell 2 a clearly lower chain goes 9.5 Å, so the barrier depends much on the distance that is asked."]}, "run_times": ["further relaxations at one charge, in r²SCAN at the searches' cutoff, in our DFT code, 2 runs (109 atoms): 45 to 49 s each on one H100.", "a stretch of the search for hops, in r²SCAN at the searches' cutoff, in our DFT code, 2 runs (109 atoms): 218 to 502 s each on one H100.", "single points in r²SCAN, with the search for lower states, in our DFT code, 4 runs (108 to 109 atoms): 173 to 625 s each on 8 vCPUs (AMD EPYC 9755).", "single points in r²SCAN, then r²SCAN+rVV10, then PBEsol, with the search for lower states, in our DFT code, 5 runs (109 atoms): 88 to 119 s each on 8 vCPUs (AMD EPYC 9755).", "single points in HSE06, then DD-PBE0, with the search for lower states, in our DFT code, 5 runs (109 atoms): 20 to 35 s each on one H100.", "relaxations of the film with the guest taken out, in r²SCAN at the searches' cutoff, in our DFT code, 2 runs (108 atoms): 188 to 296 s each on 4 vCPUs (AMD EPYC 9755)."]}